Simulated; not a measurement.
{"formula": "BaInSiH", "space_group": "P3m1", "property": "effective masses", "method": {"name": "r²SCAN without spin–orbit coupling or phonons, as the bare bands' conductivity masses, averaged over each edge's carriers at 300 K", "program": "The DFT code and BoltzTraP2 26.3.1", "known_error": "In our tests against HSE06 with spin–orbit coupling, r²SCAN's mean masses were 8% off for the electrons of 12 semiconductors and 13% off for the holes of nine, which were mostly too light."}, "notes": ["A carrier's mass is the harmonic mean over directions.", "The distance to the next band is the least at one k-point, among the states within 0.1 eV of the edge.", "Spin–orbit coupling on its heavy atoms can change the masses markedly.", "Spin–orbit coupling splits a degenerate valence top, and can make the holes' density-of-states mass lighter."], "values": {"electron_mass_mₑ": 0.32, "electron_masses_by_direction_mₑ": {"in the ab plane": 0.25, "along c": 0.62}, "electron_density_of_states_mass_mₑ": 1.1, "effective_density_of_conduction_states_at_300_K_per_cm3": 2.8e+19, "conduction_bottom_at": "M", "distance_to_the_next_conduction_band_eV": 1.29, "hole_mass_mₑ": 0.34, "hole_masses_by_direction_mₑ": {"in the ab plane": 0.25, "along c": 1.3}, "hole_density_of_states_mass_mₑ": 0.62, "effective_density_of_valence_states_at_300_K_per_cm3": 1.2e+19, "valence_top_at": "A", "distance_to_the_next_valence_band_eV": 0.0}, "structure": {"cell": {"a": 4.499, "c": 5.351}, "sites": [["Ba", "1a", 0, 0, 0], ["In", "1b", "1/3", "2/3", 0.4682], ["Si", "1c", "2/3", "1/3", 0.5671], ["H", "1b", "1/3", "2/3", 0.1016]], "relaxed_in": "r²SCAN", "starting_structure": "a calculated one, made by putting other elements into a structure from the Materials Project or the Crystallography Open Database and relaxing it with the learned potential PET-OMat"}, "ground_state": {"method": "r²SCAN", "program": "dft", "energy_above_hull_meV_per_atom": 12, "magnetic_order": "none"}, "notes_on_the_results": {"notes": ["Two bands meet at the valence top, to within 5 meV.", "The remaining notes are on the crystal's structure and ground state.", "At its size, the gap in r²SCAN is typically 20 to 40% too narrow, by our tests, and can be under half the real one."]}, "run_times": {"this_property": ["r²SCAN single point with band energies, 5 runs (4 atoms, 288 k-points): from 6 s (bands at 81 k-points) to 11 s (bands at 259 k-points) on 4 vCPUs (AMD EPYC), summing to 46 s.", "BoltzTraP2, band interpolation and Boltzmann transport (4 atoms, 4 bands, 550 irreducible k-points): 10 s on 4 vCPUs (Intel Xeon).", "Together these used 3.7 vCPU-minutes."]}}